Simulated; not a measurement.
{"formula": "V3SeI7", "space_group": "P1", "property": "a calculation that gave no result", "of": {"calculation": "the peeling of one layer"}, "method": {"name": "the peeling of one layer, for the crystal as relaxed in r²SCAN+U+rVV10 (U = 1 eV on V)", "program": "The DFT code for the ground state"}, "notes": ["The remaining notes are on the crystal's structure and ground state.", "In our tests on five chlorides and bromides, the gap in r²SCAN with a U was up to 1.5 eV too narrow.", "With spin–orbit coupling a gap in r²SCAN+U+rVV10 is usually too narrow, so it needn't be nearer the real one than the gap without.", "r²SCAN+U+rVV10 can choose the wrong magnetic order, or give one to a crystal that really has none.", "With a U, an order of the d orbitals can distort a crystal far more than it really does."], "caution": "Some of these results are doubtful; see the notes after them.", "structure": {"cell": {"a": 6.594, "b": 7.835, "c": 7.887, "alpha": 60.44, "beta": 89.31, "gamma": 89.41}, "sites": [["V", "1a", 0, 0, 0], ["V", "1a", 0.0056, 0.4836, 0.5144], ["V", "1a", 0.0139, 0.4768, 0.9932], ["Se", "1a", 0.2062, 0.3265, 0.8336], ["I", "1a", 0.2371, 0.8218, 0.3329], ["I", "1a", 0.2397, 0.8216, 0.8426], ["I", "1a", 0.2432, 0.3218, 0.3387], ["I", "1a", 0.7523, 0.1589, 0.1676], ["I", "1a", 0.7555, 0.6511, 0.6709], ["I", "1a", 0.7572, 0.1573, 0.6762], ["I", "1a", 0.76, 0.6537, 0.1702]], "relaxed_in": "r²SCAN+U+rVV10 (U = 1 eV on V)", "starting_structure": "a calculated one, made by putting other elements into a structure from the Materials Project or the Crystallography Open Database and relaxing it with the learned potential PET-OMat"}, "ground_state": {"method": "r²SCAN+U+rVV10", "program": "dft", "energy_above_hull_meV_per_atom": 56, "magnetic_order": "ferromagnetic", "kind_of_order_is_decided_in_this_method": false}, "notes_on_the_results": {"notes": ["Those differ slightly, which adds to the error of any difference between the runs, and can by itself fail a check.", "One of the crystal's layers was to be taken out into vacuum, but its electrons with a U went into other orbitals than they fill in the crystal.", "The remaining notes are on the crystal's structure and ground state.", "The crystal's relaxation began in space group P3m1 with 11 atoms in the primitive cell, and didn't keep that symmetry.", "Relaxing the crystal in its magnetic order failed or led to another order, so its structure is not its own minimum."]}, "run_times": {"this_calculation": ["r²SCAN+U+rVV10 single point, 2 runs (22 atoms, spin-polarised): 84 s (12 k-points, cell with vacuum) and 98 s (72 k-points) on 16 vCPUs (AMD EPYC).", "r²SCAN+U+rVV10 relaxation in a fixed cell (22 atoms, 12 k-points, spin-polarised, cell with vacuum, 7 steps): 13 min on 16 vCPUs (Intel Xeon).", "r²SCAN+U+rVV10 relaxation in a fixed cell (22 atoms, 12 k-points, spin-polarised, cell with vacuum, 9 steps): 71 min on 32 vCPUs (Intel Xeon).", "Together these used 42 vCPU-hours."]}}